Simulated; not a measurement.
{"formula": "AsS", "space_group": "Pbcn", "property": "point defect", "of": {"defect": "S vacancy", "site": ["S", "8d", 0.1124, 0.3903, 0.5431]}, "method": {"name": "DD-RSH-CAM supercell at one k-point, with the atoms held where r²SCAN+rVV10 left them after a search in PBEsol, and corrected for its size", "program": "VASP 6.6.1, with our DFT code for the band gap and the permittivities, and pydefect 0.10.1 for the correction", "known_error": "Seven anion vacancies' levels were 0.2 eV from measured ones on average."}, "notes": ["Charges from +2 to −2 were calculated, in a supercell of 128 atoms whose images lie 12.8 Å apart. There, at one mean-value k-point, away from Γ, VASP relaxed 17 defect structures with PBEsol, and then, with r²SCAN+rVV10, the best at each charge that the defect held. A relaxation stops, often at its first step in the second functional, once it is predicted to gain under 4 meV more in the first or 8 meV in the second, and that gain is counted. One that runs out of steps may have up to 50 meV left. The size correction (after Kumagai and Oba) uses a static permittivity of 8.9 to 16.7 by axis. Of three sites it is on the one that is lowest at a charge of 0, by 0.21 and 0.24 eV in PBEsol. Its other charges were started only there, and on another site its levels may differ. Of the four sites that S has, only three were calculated."], "caution": "The crystal's structure or ground state is in some doubt; see the notes after the results.", "structure": {"cell": {"a": 7.481, "b": 10.343, "c": 18.463}, "sites": [["As", "8d", 0.1215, 0.1419, 0.202], ["As", "8d", 0.1283, 0.3723, 0.7936], ["As", "8d", 0.13, 0.0904, 0.9069], ["As", "8d", 0.1363, 0.393, 0.0338], ["S", "8d", 0.1124, 0.3903, 0.5431], ["S", "8d", 0.1161, 0.0672, 0.666], ["S", "8d", 0.1339, 0.1153, 0.4487], ["S", "8d", 0.1354, 0.4175, 0.3257]], "relaxed_in": "r²SCAN+rVV10", "starting_structure": "a calculated one from the Open Quantum Materials Database"}, "values": {"host_band_gap_eV": 1.27, "stable_charges": [0], "transition_levels": []}, "ground_state": {"method": "r²SCAN+rVV10", "program": "our DFT code", "energy_above_hull_meV_per_atom": 24, "magnetic_order": "none"}, "notes_on_the_results": {"notes": ["VASP then ran DD-RSH-CAM on two of the defect's structures and on the perfect cell, with the atoms held. Those are the states that were stable in r²SCAN or might become so, and the hybrid hasn't tested any other charge. The valence-band top is the perfect cell's highest level, moved by r²SCAN's step from its k-point to the true top, and the gap of 1.3 eV is DD-RSH-CAM's by our DFT code. DD-RSH-CAM's share of exact exchange falls from 100% at short range to 11% at long range, which is the inverse of the crystal's electronic permittivity, and is half way between at 0.4 Å.", "The defect is neutral at every Fermi level, with no level found in the gap. No positive state was found to be stable in the gap. No negative state was found to be stable in the gap (though the crossing (0/−2) lies only 0.38 eV inside the conduction band).", "Counting from the valence-band top, the study from r²SCAN+rVV10's energies, in HSE06's gap of 1.2 eV, has no level in the gap.", "At a charge of 0, its 2 nearest As (at first 2.25 to 2.34 Å away) move about 0.2 Å inwards, and two As have formed a bond of 2.59 Å.", "The remaining notes are on the crystal's structure and ground state.", "The crystal lies 24 meV per atom above another structure of this formula, a measured one (COD 4102905) in space group P2_1/c, made of separate As₄S₄ molecules.", "At its size, the gap in r²SCAN+rVV10 is typically 20 to 40% too narrow, by our tests, and can be under half the real one."]}, "run_times": {"this_property": ["Our DFT code, r²SCAN DFPT permittivity and Born charges with their ground state (64 atoms, 30 k-points, further k-points of its own for the field's response): 7.3 min on 16 vCPUs (AMD EPYC).", "Our DFT code, RPA@r²SCAN dielectric matrix at one q-point with its ground state (64 atoms, 2 k-points, 5,959 empty bands, 100 eV screening cutoff): 26 min on 16 vCPUs (AMD EPYC).", "Our DFT code, DD-RSH-CAM single point (64 atoms, 4 k-points): 7.8 min on 32 vCPUs (AMD EPYC).", "Our DFT code, DD-RSH-CAM's screened stand-in single point with band energies (64 atoms, 4 k-points, bands at 1 k-point): 7.1 min on 32 vCPUs (AMD EPYC).", "Our DFT code, r²SCAN single point, 2 runs (64 atoms): 16 s (8 k-points) and 33 s (30 k-points) on 16 vCPUs (AMD EPYC).", "Our DFT code, r²SCAN single point with band energies, 5 runs (64 atoms): from 25 s (24 k-points, bands at 4 k-points) to 57 s (24 k-points, bands at 36 k-points) on 16 vCPUs (AMD EPYC), summing to 2.8 min.", "Our DFT code, HSE06 single point with band energies (64 atoms, 4 k-points, bands at 1 k-point): 9.2 min on 32 vCPUs (AMD EPYC).", "Our DFT code, r²SCAN DFPT Γ-point phonons, permittivity and Born charges with their ground state (64 atoms, 30 k-points, further k-points of its own for the field's response): 17 min on 16 vCPUs (AMD EPYC).", "pydefect, finite-size charge corrections, 13 runs: 2 to 4 s each on 4 vCPUs (AMD EPYC), summing to 31 s.", "Its runs, timed or not, include those on the perfect crystal, and the semilocal search for the defect's structures."]}}